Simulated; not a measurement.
{"formula": "V2CuAl3", "space_group": "P6_3/mmc", "property": "magnetic ground state among collinear orders", "method": {"name": "r²SCAN", "program": "dft", "known_error": "On insulators without a U in our tests, it told rightly whether a magnet has a net moment or is an antiferromagnet in 124 of 135, missed measured ordered moments by 0.4 μB on average, and gave an order to 9 of 22 that really have none. Its competing phases and elements may have used any of our builds. Put on one zero, their energies agreed within 0.13 meV per atom in nine of ten, but about one magnetic run in fifty ended in another state."}, "notes": ["The moments are spins alone, and a site's is that within a sphere whose radius is about 0.4 of its atom's shortest bond."], "caution": "Some of these results are doubtful; see the notes after them.", "structure": {"cell": {"a": 5.068, "c": 7.724}, "sites": [["V", "4f", "1/3", "2/3", 0.0706], ["Cu", "2a", 0, 0, 0], ["Al", "6h", 0.8307, 0.6614, 0.25]], "relaxed_in": "r²SCAN", "starting_structure": "a calculated one from the Alexandria database"}, "values": {"magnetic_order": "antiferromagnetic", "kind_of_order_is_decided_in_this_method": true, "net_moment_μB_per_formula_unit": 0.0, "site_moments_μB": {"V": [2.1, -2.1]}, "list_of_orders": [{"order": "the ground state's order (spins opposed in all of the V–V pairs at 2.77 Å and all at 3.12 Å)", "energy_meV_per_magnetic_atom": -290}, {"order": "spins opposed in none of the V–V pairs at 2.77 Å and all at 3.12 Å (1.4 μB on V)", "energy_meV_per_magnetic_atom": -58}, {"order": "spins opposed in all of the V–V pairs at 2.77 Å and 1/3 at 3.12 Å (1.0 μB on V)", "energy_meV_per_magnetic_atom": -6.0}, {"order": "no moments", "energy_meV_per_magnetic_atom": 0}]}, "ground_state": {"method": "r²SCAN", "program": "dft", "energy_above_hull_meV_per_atom": 7}, "notes_on_the_results": {"notes": ["By their coarse meshes of k-points, the list's energies can be several meV off.", "Spins are opposed in all of the V–V pairs at 2.77 Å and in all at 3.12 Å. The spins form alternating (001) layers, 1.1 to 2.8 Å apart.", "This is the lowest state found from 19 collinear starts. The list's distances and energies, per V, are from rougher runs with fewer k-points, on one structure close to the final one. With the two compared states relaxed and with the full k-points, this state lies 248 meV per V below the state without moments.", "Calculated moments can open a gap as narrow as this crystal's in one that is really a metal, as r²SCAN's do in TaSe₂, though a real gap may also be wider."]}}